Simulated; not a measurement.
{"formula": "SeS", "space_group": "P1", "property": "Seebeck coefficient against doping and temperature", "of": {"carriers": "holes"}, "method": {"name": "Boltzmann equation at a constant relaxation time, on HSE06's bands with spin–orbit coupling, as our own script fitted them to its levels and r²SCAN's", "program": "The DFT code and BoltzTraP2 26.3.1", "known_error": "In our only tests with gaps over 1 eV in r²SCAN, on three oxides and TiCoSb, whose gaps reach 2.2 eV, it fell short of all 14 measured coefficients, typically by a third. Our checks add no k-points between the lines that a note describes, so a value can occasionally be off by several times what they show, above all where many bands cross near an edge, as in a supercell."}, "notes": ["Each mass is that of one parabolic band with as many holes and the same conductivity or Seebeck coefficient.", "The values without an axis are for grains of all orientations side by side. In so low a symmetry the axes are the conductivity's principal ones, which are found anew at each doping and temperature.", "While one sign of carrier conducts, the coefficient depends on how the relaxation time changes with energy, and not on its length. The second set of values has scattering in proportion to the density of states, which in doped crystals missed measurements by more, nearly always falling short, and sometimes had the wrong sign.", "Doping only moves the Fermi level in the static crystal's bands, which is crude at 10²¹ per cm³. Phonon drag and polarons are left out, and whether the crystal can be so doped or so heated isn't calculated.", "The remaining notes are on the crystal's structure and ground state.", "The gap in r²SCAN+rVV10 is typically 20 to 30% too narrow, by our tests."], "values": {"net_doping_per_cm3": [1e+18, 1e+19, 1e+20, 1e+21], "seebeck_coefficient_microvolt_per_K": {"300 K": [555, 358, 172, 57], "600 K": [652, 454, 261, 98], "900 K": [704, 506, 310, 128]}, "seebeck_coefficient_with_scattering_by_density_of_states_microvolt_per_K": {"300 K": [505, 308, 124, 27], "600 K": [589, 391, 199, 56], "900 K": [643, 445, 250, 84]}, "seebeck_coefficient_by_axis_microvolt_per_K": {"best conducting": {"300 K": [548, 351, 165, 56], "600 K": [644, 447, 254, 96], "900 K": [699, 500, 305, 126]}, "second": {"300 K": [557, 359, 171, 52], "600 K": [647, 449, 255, 91], "900 K": [697, 499, 303, 121]}, "third": {"300 K": [579, 382, 201, 68], "600 K": [687, 489, 294, 112], "900 K": [732, 534, 336, 143]}}, "conductivity_over_relaxation_time_1e18_per_ohm_m_s": {"300 K": [0.049, 0.48, 4.8, 40], "600 K": [0.044, 0.44, 4.3, 37], "900 K": [0.039, 0.39, 3.9, 34]}, "conductivity_over_relaxation_time_by_axis_1e18_per_ohm_m_s": {"best conducting": {"300 K": [0.08, 0.8, 7.7, 59], "600 K": [0.069, 0.69, 6.7, 54], "900 K": [0.059, 0.59, 5.8, 49]}, "second": {"300 K": [0.048, 0.48, 4.7, 37], "600 K": [0.043, 0.43, 4.2, 34], "900 K": [0.037, 0.37, 3.6, 30]}, "third": {"300 K": [0.018, 0.18, 1.9, 25], "600 K": [0.021, 0.21, 2.2, 23], "900 K": [0.022, 0.22, 2.2, 22]}}, "fermi_level_below_the_valence_band_top_eV": {"300 K": [-0.1, -0.04, 0.04, 0.19], "600 K": [-0.26, -0.14, -0.01, 0.18], "900 K": [-0.45, -0.27, -0.08, 0.15]}, "conductivity_mass_in_electron_masses": {"300 K": [0.58, 0.58, 0.59, 0.7], "600 K": [0.64, 0.64, 0.65, 0.76], "900 K": [0.71, 0.71, 0.73, 0.84]}, "seebeck_mass_in_electron_masses": {"300 K": [1.6, 1.6, 1.6, 1.9], "600 K": [1.7, 1.7, 1.7, 1.8], "900 K": [1.7, 1.7, 1.7, 1.6]}, "highest_power_factor_over_relaxation_time_1e10_W_per_m_K2_s": {"300 K": 15, "600 K": 41, "900 K": 60}, "doping_at_that_power_factor_per_cm3": {"300 K": 5e+20, "600 K": 5e+20, "900 K": 6e+20}, "seebeck_coefficient_at_that_power_factor_microvolt_per_K": {"300 K": 87, "600 K": 145, "900 K": 166}, "with_a_coefficient_of_at_least_100_microvolt_per_K": {"highest_power_factor_over_relaxation_time_1e10_W_per_m_K2_s": {"300 K": 15}, "doping_at_that_power_factor_per_cm3": {"300 K": 3e+20}, "seebeck_coefficient_at_that_power_factor_microvolt_per_K": {"300 K": 102}}, "gap_of_these_bands_eV": 2.18}, "structure": {"cell": {"a": 4.273, "b": 4.34, "c": 9.434, "alpha": 89.98, "beta": 90.27, "gamma": 118.15}, "sites": [["Se", "1a", 0, 0, 0], ["Se", "1a", 0.0042, 0.0058, 0.5108], ["Se", "1a", 0.7728, 0.2282, 0.1783], ["S", "1a", 0.5772, 0.8123, 0.8314], ["S", "1a", 0.5829, 0.811, 0.3437], ["S", "1a", 0.7697, 0.1977, 0.6795]], "relaxed_in": "r²SCAN+rVV10", "starting_structure": "a guess, made by putting other elements into another crystal's structure, and relaxing or resizing it with learned potentials"}, "ground_state": {"method": "r²SCAN+rVV10", "program": "dft", "energy_above_hull_meV_per_atom": 42, "magnetic_order": "none"}, "notes_on_the_results": {"notes": ["The bands are r²SCAN's, corrected by a fit to HSE06's own levels at 75 k-points. Near the edges the fit misses a point that is left out of it by about 6 meV, on average.", "The bands have a gap of 2.18 eV, against a gap of 1.59 eV in r²SCAN with spin–orbit coupling.", "Within 0.3 eV of their top, the valence bands have maxima at the zone-boundary point k = (0.5, −0.5, 0) (one valley), at the zone-boundary point k = (0.5, 0, 0) (one valley, 0.01 eV lower) and at the zone-boundary point k = (0, 0.5, 0) (one valley, 0.09 eV lower). Here k is in the reciprocal axes of the conventional cell. Valleys with a barrier of under 15 meV between them count as one. Where two bands cross, the interpolation can make the crossing look like a valley.", "The sums count the calculated bands' states within 1.2 eV of the band edges, with BoltzTraP2's limit on the Fermi function's argument (fd._FD_XMAX) set to 60. For the second set, our script finds the mean squared velocity at each energy in bins of 0.005 meV, on up to eight randomly shifted k-meshes.", "BoltzTraP2 interpolated the bands from 4,836 k-points that symmetry leaves distinct, and misses further points near the edges by about 1 meV. The crystal's lattice planes lie up to 9.4 Å apart, so each k-point near a band edge was put on a line of 16 across the zone, at right angles to those planes. As a check, the sums were repeated with lines of half as many, and with a Fourier series that is smoother from one line to the next, each time with other random shifts. That changes the given tables of Seebeck coefficients and conductivities by 2% or less, with a coefficient's size taken as at least 86 μV/K and at most 500.", "The highest power factor is sought among the dopings of 10¹⁷ to 10²¹ per cm³ that give the coefficient the carriers' own sign, and leave the Fermi level within 0.5 eV of the gap. At 300 K its coefficient is under 100 μV/K in size, so the carriers' own conduction of heat would leave a poor thermoelectric."]}, "run_times": {"this_property": ["r²SCAN single point, 2 runs (6 atoms): 10 s (60 k-points) and 21 s (252 k-points) on 4 vCPUs (AMD EPYC).", "r²SCAN single point with band energies, 5 runs (6 atoms, 60 k-points): from 11 s (bands at 15 k-points) to 26 s (bands at 205 k-points) on 4 vCPUs (AMD EPYC), summing to 83 s.", "r²SCAN+SOC single point with band energies, 8 runs (6 atoms, 60 k-points): from 8 s (bands at 26 k-points) to 30 s (bands at 152 k-points) on 16 vCPUs, summing to 2.6 min.", "Gaussian-process model of a hybrid's correction to the bands, 4 runs: 2 to 4 s each on 4 vCPUs (AMD EPYC), summing to 12 s.", "HSE06+SOC single point with band energies, 3 runs (6 atoms, 50 k-points, light settings): from 68 s (bands at 15 k-points) to 90 s (bands at 19 k-points) on 16 vCPUs (AMD EPYC), summing to 3.9 min.", "r²SCAN+SOC single point with band energies, 22 runs (6 atoms, 60 k-points): from 42 s (bands at 190 k-points) to 70 s (bands at 189 k-points) on 16 vCPUs (Intel Xeon), summing to 21 min.", "BoltzTraP2, band interpolation and Boltzmann transport, 2 runs (6 atoms, 18 bands, 4,836 irreducible k-points): 5.1 to 5.3 min each on 16 vCPUs.", "BoltzTraP2, band interpolation and Boltzmann transport (6 atoms, 18 bands, 2,420 irreducible k-points): 53 s on 4 vCPUs (AMD EPYC).", "BoltzTraP2, band interpolation and search for valleys (6 atoms, 18 bands, 674 irreducible k-points): 12 s on 4 vCPUs (AMD EPYC).", "Together these used 10 vCPU-hours."]}}